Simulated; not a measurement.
{"formula": "KPbVBr6", "space_group": "P-31c", "property": "relaxed structure and formation energy", "method": {"name": "r²SCAN+U+rVV10 (U = 1 eV on V)", "program": "dft", "known_error": "On oxides and halides with a U in our tests, it missed measured formation enthalpies by 0.03 eV per atom and volumes by 2% on average. Its competing phases and elements may have used any of our builds. Put on one zero, their energies agreed within 0.13 meV per atom in nine of ten, but about one magnetic run in fifty ended in another state."}, "notes": ["A learned potential took the relaxation's first steps, and DFT finished it. No distortion of lower symmetry was looked for, except any that an order of spins or orbitals brings, so the crystal may be unstable against one.", "The values with spin–orbit coupling rest on a further run, with no atom moved and the spins started along c. All the others leave it out. In our tests on four compounds of Pb, formation energies lay 0.12 eV per atom below measured enthalpies on average without the coupling, and 0.03 below with it.", "The hull is built from a list of measured and predicted phases of these elements, in the same method. Most of those were relaxed by a learned potential and then loosely by DFT, which in a few left the potential's cell as it was.", "The energies of the metals with a U, and of O₂, F₂ and Cl₂, each have a shift that is fitted to measured formation enthalpies.", "The formation energy is relative to bcc K, fcc Pb, V's fitted energy and solid Br₂.", "Our list of phases has no other structure of this formula, so none was compared.", "In our tests on five chlorides and bromides, the gap in r²SCAN with a U was up to 1.5 eV too narrow.", "r²SCAN+U+rVV10 can choose the wrong magnetic order, or give one to a crystal that really has none."], "caution": "Some of these results are doubtful; see the notes after them.", "structure": {"cell": {"a": 7.341, "c": 12.962}, "sites": [["K", "2b", 0, 0, 0], ["Pb", "2c", "1/3", "2/3", 0.25], ["V", "2d", "2/3", "1/3", 0.25], ["Br", "12i", 0.0464, 0.3887, 0.6341]], "relaxed_in": "r²SCAN+U+rVV10 (U = 1 eV on V)", "before_relaxation": {"source": "a calculated one from the Alexandria database", "space_group": "P-31c", "cell": {"a": 7.399, "c": 13.824}, "sites": [["K", "2b", 0, 0, 0], ["Pb", "2c", "1/3", "2/3", 0.25], ["V", "2d", "2/3", "1/3", 0.25], ["Br", "12i", 0.0477, 0.391, 0.6408]]}}, "values": {"formation_energy_eV_per_atom": -1.224, "energy_above_hull_meV_per_atom": 45, "band_gap_eV": 1.16, "gap_is_direct": true, "least_direct_gap_eV": 1.16, "density_g_per_cm3": 4.26, "volume_Å3_per_atom": 33.61, "magnetic_order": "ferromagnetic", "kind_of_order_is_decided_in_this_method": false, "net_moment_μB_per_formula_unit": 2.0, "formation_energy_with_spin_orbit_eV_per_atom": -1.191, "band_gap_with_spin_orbit_eV": 1.07, "dimensions_of_bonding": 3, "is_polar": false, "nearest_neighbours_Å": {"V–Br": 2.56, "Pb–Br": 3.01, "K–Br": 3.21}, "neighbours": {"K": "6 Br at 3.21 Å [KBr₆ octahedron, angles 87 to 93°]", "Pb": "6 Br at 3.01 Å [PbBr₆ octahedron, angles 73 to 97°]", "V": "6 Br at 2.56 Å [VBr₆ octahedron]", "Br": "1 V at 2.56 Å, 1 Pb at 3.01 Å and 1 K at 3.21 Å"}, "lowest_mixture_of_other_formulas": [{"formula": "KPb2Br5", "space_group": "P2_1/c", "share_of_atoms": 0.444, "formation_energy_eV_per_atom": -1.308, "structure_is_from": "the Materials Project"}, {"formula": "VBr3", "space_group": "P-1", "share_of_atoms": 0.296, "formation_energy_eV_per_atom": -1.048, "structure_is_by_analogy": true}, {"formula": "K3V2Br9", "space_group": "P6_3/m", "share_of_atoms": 0.259, "formation_energy_eV_per_atom": -1.456, "structure_is_by_analogy": true}], "energy_above_that_mixture_meV_per_atom": 45}, "notes_on_the_results": {"notes": ["Through its 6 Br, Pb shares edges with 3 V. Through its 6 Br, V shares edges with 3 Pb. That count leaves out K.", "The magnetic order is undecided, since the lowest states are too close to rank with confidence. The spins lie 7.3 Å or more apart and hardly couple, so they would be paramagnetic at all but the lowest temperatures.", "Occupations of the d shells' natural orbitals, out of 1 for each spin, with U = 1 eV on V: V, majority 0.99 × 2, 0.30 × 2, 0.16 and minority 0.23 × 2, 0.09, 0.06 × 2.", "The electrons with a U may settle in several states, and this is the lowest that a search found in this cell.", "The band gap is direct, at a point near k = (0.33, 0.33, 0.25). Both edges of the gap belong to the majority spin. Here k is in the reciprocal axes of the conventional cell."]}, "run_times": {"relaxation_and_ground_state": ["The learned potential PET-OMat, first guess at the structure, which DFT may not use (18 atoms): 6 s on 4 vCPUs (AMD EPYC).", "r²SCAN+U+rVV10 single point, 6 runs (18 atoms, spin-polarised): from 14 s (12 k-points, light settings) to 28 s (18 k-points) on 4 vCPUs (Intel Xeon), summing to 2.1 min.", "r²SCAN+U+rVV10 single point, 8 runs (spin-polarised): from 7 s (36 atoms, 9 k-points, light settings) to 50 s (36 atoms, 50 k-points) on 16 vCPUs, summing to 3.0 min.", "r²SCAN+U+rVV10 search for the lowest filling of the orbitals, 2 runs (18 atoms, 2×2×2 k-mesh, spin-polarised, light settings): 41 s to 3.0 min each on 4 vCPUs (Intel Xeon).", "r²SCAN+U+rVV10 relaxation (18 atoms, 18 k-points, spin-polarised, 7 steps): 32 s on 16 vCPUs (Intel Xeon).", "r²SCAN+U+rVV10 single point (18 atoms, 12 k-points, light settings): 25 s on 4 vCPUs (Intel Xeon).", "r²SCAN+U+rVV10 single point with band energies, 3 runs (18 atoms, spin-polarised): from 14 s (12 k-points, bands at 19 k-points) to 37 s (100 k-points, bands at 13 k-points) on 16 vCPUs (Intel Xeon), summing to 80 s.", "r²SCAN+U+rVV10+SOC single point with band energies (18 atoms, 12 k-points, bands at 19 k-points): 33 s on 16 vCPUs (Intel Xeon).", "Together these used 1.9 vCPU-hours."]}}